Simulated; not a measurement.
{"formula": "CaZr3N4", "space_group": "P6_3/mmc", "property": "plasma frequency and Fermi velocity", "method": {"name": "r²SCAN", "program": "The DFT code and BoltzTraP2 26.3.1", "known_error": "In our tests on 28 metals, its plasma frequencies missed the measured ones by 13% in the median and were mostly too high, most of all in the magnets Fe and FeSn, at 1.7 and 2.6 times the measured."}, "notes": ["BoltzTraP2 interpolated the bands from 10089 irreducible k-points. The sums over the Fermi surface are at 300 K, without spin–orbit coupling. The plasma frequency is Drude's, unscreened. All electrons are taken to have one mean free path λ, which isn't calculated. Correlations that make electrons heavier are left out."], "caution": "Some of these results are doubtful; see the notes after them.", "values": {"plasma_frequency_eV": 4.37, "rms_fermi_velocity_1e5_m_per_s": 6.46, "resistivity_times_mean_free_path_1e-16_ohm_m2": 17.3, "lowest_plasma_frequency_eV": 3.42, "highest_plasma_frequency_eV": 4.78, "resistivity_times_mean_free_path_along_best_axis_1e-16_ohm_m2": 14.6, "resistivity_times_mean_free_path_along_worst_axis_1e-16_ohm_m2": 27.9}, "structure": {"cell": {"a": 3.266, "c": 21.873}, "sites": [["Ca", "2c", "1/3", "2/3", 0.25], ["Zr", "2a", 0, 0, 0], ["Zr", "4f", "1/3", "2/3", 0.6219], ["N", "4e", 0, 0, 0.176], ["N", "4f", "1/3", "2/3", 0.061]], "relaxed_in": "r²SCAN", "starting_structure": "a calculated one from the Alexandria database"}, "ground_state": {"method": "r²SCAN", "program": "dft", "energy_above_hull_meV_per_atom": 19, "magnetic_order": "none"}, "notes_on_the_results": {"notes": ["The plasma frequency is 4.78 eV in the ab plane and 3.42 along c, with a root mean square of 4.37. On their own k-mesh, these sums have 0.22 states per eV and atom at the Fermi level.", "The resistivity times λ is 14.6 × 10⁻¹⁶ Ω m² in the ab plane and 27.9 along c, with a harmonic mean of 17.3.", "These figures aren't quite converged: between the two densest k-meshes that were used, the lowest, the middle and the highest plasma frequency differ by 0.38, 0.06 and 0.06 eV, and their root mean square by 1%."]}, "run_times": {"this_property": ["r²SCAN single point with band energies, 21 runs (16 atoms, 288 k-points): from 7 s (bands at 48 k-points) to 64 s (bands at 1,441 k-points) on 16 vCPUs (AMD EPYC), summing to 11 min.", "BoltzTraP2, band interpolation and Boltzmann transport, 5 runs (16 atoms, 6 bands): from 4 s (48 irreducible k-points) to 20 s (1,450 irreducible k-points) on 4 vCPUs (AMD EPYC), summing to 46 s.", "BoltzTraP2, band interpolation and Boltzmann transport, 2 runs (16 atoms, 6 bands): 88 s (4,018 irreducible k-points) and 17 min (10,089 irreducible k-points) on 32 vCPUs (AMD EPYC).", "Together these used 13 vCPU-hours."]}}